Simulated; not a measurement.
{"formula": "InP", "crystal": "InP", "space_group": "F-43m", "property": "how much a point defect lowers the lattice thermal conductivity", "of": {"defect": "a vacancy on In's site", "site": "4a (0, 0, 0)", "charge": -3, "unpaired_electrons": 0, "masses_amu": {"In": 114.8}, "1e20_per_cm3_as_percent_of_the_atoms": 0.26}, "series": ["Defects on In's site in InP, at a charge of −3, as scatterers of heat", "A vacancy on In's site in InP, at each charge, as a scatterer of heat", "A vacancy on In's site in different crystals, at a charge of −3, as a scatterer of heat"], "method": {"programs": "VASP 6.6.1 for the forces, phono3py 4.13 for three-phonon scattering and the Boltzmann equation, FourPhonon 1.3 for four-phonon scattering, and our own scripts for the sum over the three lowest branches, isotope scattering (by Tamura's formula), relaxations, force constants and T-matrix", "steps": ["The defect was relaxed in r²SCAN from only 3 starting structures, which ended within 0.01 eV of each other, and the lowest was kept, so a lower structure may have been missed. Its charge and spin were chosen to give a closed shell, and we haven't checked that this charge is the stable one at any Fermi level.", "It was relaxed in r²SCAN in supercells of 64 and 216 sites, and from r²SCAN's structure in HSE06 and in PBEsol in 64, each at that method's own lattice constants, in a uniform background charge. Since one k-point can distort a defect in the small supercell, r²SCAN relaxed it there with 4 symmetric ones, and the force that one alone then leaves was taken out of the other two methods' relaxations. Its distances and stretching constants are given for the large supercell in r²SCAN, and for the small one in the other two.", "In each of those, force constants were calculated for the first neighbours of the vacant site, and for any far-moved or spin-bearing atoms and their neighbours, by moves of ±0.02 Å, with symmetry used for equivalent atoms. In r²SCAN's small supercell that was done for the nearest 16 atoms, out to about the second neighbours, and every method takes the outer ones' part from there. HSE06 and PBEsol take the change from the small supercell to the large one from r²SCAN. Further out, to about 12 Å, the change in the force constants comes from the defect's strain and the pure crystal's third-order constants.", "Each phonon's rate of scattering is the T-matrix's, which holds to all orders for one defect in an endless crystal (after Mingo and others, 2010). It's averaged over the defect's orientations, multiplied by the concentration, and added to the phonon's other rates. A rate that is given for a frequency is a weighted mean over the phonons within about 12% of it, each scaled to it as the fourth power (or within about 20% and as the square, for the pure crystal's). So near a sharp resonance it can be far from the rate at that very frequency. Mass and bonds interfere, so their separate parts don't add up to the whole. A resonance here is a frequency at which one scattering channel's phase shift rises through an odd multiple of π/2, where that channel scatters as strongly as it can. It may be sharp or very broad, and is counted only if the shift goes on by at least 0.1π before it falls back. The shifts are found with the crystal's spectrum smoothed over about 0.2% of its highest frequency, so a resonance that needs a sharper feature of that spectrum, such as a flat band's edge, isn't counted. In 200 tests on coarser grids of frequencies and wavevectors, 96% gave the same result within 3%. In the others the lowest resonance moved by up to 60%, or was found on only one grid.", "The pure crystal was relaxed in each method, at 0 K and with no thermal expansion. HSE06's was relaxed in r²SCAN with the hybrid's change in the forces and stress added, as found in a supercell of 64 atoms.", "Its harmonic force constants come from moving each atom by ±0.02 Å, in r²SCAN in a supercell of 216 atoms. HSE06's and PBEsol's are those, plus the method's own difference from r²SCAN in 64 atoms. Each supercell has one k-point, away from Γ, and a cutoff of 420 eV. The host's In has its d shell in the PAW core. The dipoles' long-range part has VASP's Born charges in PBEsol, and the electronic permittivity in r²SCAN from our DFT code. It's multiplied by 1.01 in HSE06 and 0.87 in PBEsol, as fitted to their distant force constants.", "Its third- and fourth-order constants were fitted to the forces in small, randomly shaken supercells, in r²SCAN and in PBEsol. HSE06 has no fit of its own. It takes r²SCAN's, with the third order multiplied by 1.04, the ratio of the two methods' cubic forces in one shaken supercell.", "The conductivity is the lattice's alone, with three-phonon, four-phonon and natural isotope scattering, and is a mean over directions unless one is named. Relaxation times were summed over a mesh of 29,791 wavevectors, except in the three lowest branches, which our own script summed over 6,000 distinct ones that crowd towards Γ. There the three- and four-phonon rates are interpolated, with the three-phonon ones near Γ calculated on meshes two and four times as fine. For longer waves than were calculated, both are taken to fall as the square of the frequency. What the full solution of the Boltzmann equation adds to the relaxation times' result was taken from a mesh of 9,261 wavevectors, and the tunnelling between branches was added."], "known_error": "This method missed our pass mark against measurements at 300 K. For 11 impurities that give few free carriers, r²SCAN's added thermal resistivity is typically off by a factor of 1.6, either way, where the mark was 1.5. The worst three are off by 2.5 to 3, and the conductivity itself typically by 22%. Of 21 pairs of their samples that differ clearly, 15 are in the right order. A twelfth impurity gave no result. It's much worse for dopants that give free carriers. For five in Si, 3C-SiC and GaN, the measured added resistivity is typically four times r²SCAN's, and can be far more, probably because the carriers' own scattering is left out. So these values aren't those of a crystal with that many free carriers. The change in the force constants is cut off beyond the nearest atoms, in every method alike. Against r²SCAN's own forces for a frozen sound wave, on ten dopants, that put the bonds' part of the scattering off by about 10% in the middle of the acoustic band, and by a typical factor of 1.5 (2.7 at worst) at the lowest frequencies tested, either way. Against published calculations of 12 defects, r²SCAN's added resistivity is within 40% for nine. For three shallow dopants it's about two to four times smaller than theirs, which we haven't explained."}, "results": {"r²SCAN": {"mean_conductivity_at_300_K_without_free_carriers_W_per_m_K": {"pure": 63.4, "1e17 per cm³": 62.8, "1e18 per cm³": 57.9, "1e19 per cm³": 38.2, "1e20 per cm³": 15.9, "1e21 per cm³": 5.4}, "defects_per_cm3_that_lower_it_by": {"a tenth": 1.2e+18, "half": 1.8e+19}, "with_1e20_defects_per_cm3": {"fall_at_300_K_percent": 75, "added_thermal_resistivity_at_300_K_m_K_per_kW": 47, "other_conductivities_W_per_m_K": {"at 200 K": {"pure": 114, "with_defects": 21.1}, "at 400 K": {"pure": 41.8, "with_defects": 13.1}, "at 600 K": {"pure": 23.1, "with_defects": 9.73}, "with boundaries that limit free paths to 20 nm, at 300 K": {"pure": 5.05, "with_defects": 2.95}, "with boundaries that limit free paths to 100 nm, at 300 K": {"pure": 14.2, "with_defects": 5.22}, "with boundaries that limit free paths to 1000 nm, at 300 K": {"pure": 36.9, "with_defects": 8.76}}, "below_which_half_of_the_heat_is_carried_by_relaxation_times_at_300_K": {"frequency_THz": {"pure": 1.5}, "free_path_nm": {"pure": 620}}, "mean_scattering_rates_of_phonons_at_300_K_per_ns": {"0.5 THz": {"by_the_defects": 0.31, "in_the_pure_crystal": 1.2}, "1 THz": {"by_the_defects": 7.1, "in_the_pure_crystal": 5.0}, "1.5 THz": {"by_the_defects": 45, "in_the_pure_crystal": 5.9}, "2 THz": {"by_the_defects": 71, "in_the_pure_crystal": 20}}}, "lowest_resonance": {"frequency_THz": 2.9}, "the_neighbours_of_the_empty_site": [{"to": "4 P", "distance_Å": 2.25}], "In's_neighbours_in_the_pure_crystal": [{"to": "4 P", "distance_Å": 2.58, "stretching_constant_eV_per_Å2": 5.6}]}, "HSE06": {"mean_conductivity_at_300_K_without_free_carriers_W_per_m_K": {"pure": 70.2, "1e17 per cm³": 69.3, "1e18 per cm³": 63.3, "1e19 per cm³": 40.4, "1e20 per cm³": 16.6, "1e21 per cm³": 5.57}, "defects_per_cm3_that_lower_it_by": {"a tenth": 1e+18, "half": 1.5e+19}, "with_1e20_defects_per_cm3": {"fall_at_300_K_percent": 76, "added_thermal_resistivity_at_300_K_m_K_per_kW": 46, "other_conductivities_W_per_m_K": {"at 200 K": {"pure": 124, "with_defects": 21.9}, "at 400 K": {"pure": 46.4, "with_defects": 13.7}, "at 600 K": {"pure": 26.5, "with_defects": 10.3}, "with boundaries that limit free paths to 20 nm, at 300 K": {"pure": 5.17, "with_defects": 2.98}, "with boundaries that limit free paths to 100 nm, at 300 K": {"pure": 14.8, "with_defects": 5.27}, "with boundaries that limit free paths to 1000 nm, at 300 K": {"pure": 39.8, "with_defects": 8.93}}, "below_which_half_of_the_heat_is_carried_by_relaxation_times_at_300_K": {"frequency_THz": {"pure": 1.6}, "free_path_nm": {"pure": 690}}, "mean_scattering_rates_of_phonons_at_300_K_per_ns": {"0.5 THz": {"by_the_defects": 0.28, "in_the_pure_crystal": 1.1}, "1 THz": {"by_the_defects": 6.1, "in_the_pure_crystal": 4.9}, "1.5 THz": {"by_the_defects": 42, "in_the_pure_crystal": 4.6}, "2 THz": {"by_the_defects": 68, "in_the_pure_crystal": 17}}}, "lowest_resonance": {"frequency_THz": 3.0}, "the_neighbours_of_the_empty_site": [{"to": "4 P", "distance_Å": 2.29}], "In's_neighbours_in_the_pure_crystal": [{"to": "4 P", "distance_Å": 2.56, "stretching_constant_eV_per_Å2": 5.8}]}, "PBEsol": {"mean_conductivity_at_300_K_without_free_carriers_W_per_m_K": {"pure": 52.4, "1e17 per cm³": 51.8, "1e18 per cm³": 46.9, "1e19 per cm³": 30.6, "1e20 per cm³": 13.1, "1e21 per cm³": 4.6}, "defects_per_cm3_that_lower_it_by": {"a tenth": 9.4e+17, "half": 1.6e+19}, "with_1e20_defects_per_cm3": {"fall_at_300_K_percent": 75, "added_thermal_resistivity_at_300_K_m_K_per_kW": 57, "other_conductivities_W_per_m_K": {"at 200 K": {"pure": 97.6, "with_defects": 17.6}, "at 400 K": {"pure": 34.2, "with_defects": 10.7}, "at 600 K": {"pure": 18.5, "with_defects": 7.85}, "with boundaries that limit free paths to 20 nm, at 300 K": {"pure": 4.65, "with_defects": 2.61}, "with boundaries that limit free paths to 100 nm, at 300 K": {"pure": 12.4, "with_defects": 4.37}, "with boundaries that limit free paths to 1000 nm, at 300 K": {"pure": 30.6, "with_defects": 7.04}}, "below_which_half_of_the_heat_is_carried_by_relaxation_times_at_300_K": {"frequency_THz": {"pure": 1.4}, "free_path_nm": {"pure": 630}}, "mean_scattering_rates_of_phonons_at_300_K_per_ns": {"0.5 THz": {"by_the_defects": 0.52, "in_the_pure_crystal": 1.5}, "1 THz": {"by_the_defects": 13, "in_the_pure_crystal": 4.5}, "1.5 THz": {"by_the_defects": 60, "in_the_pure_crystal": 9.6}, "2 THz": {"by_the_defects": 95, "in_the_pure_crystal": 27}}}, "lowest_resonance": {"frequency_THz": 2.8}, "the_neighbours_of_the_empty_site": [{"to": "4 P", "distance_Å": 2.2}], "In's_neighbours_in_the_pure_crystal": [{"to": "4 P", "distance_Å": 2.57, "stretching_constant_eV_per_Å2": 5.6}]}}, "agreement": "At 300 K, 1e20 of these defects per cm³ lower the mean conductivity by 75% in r²SCAN, 76% in HSE06 and 75% in PBEsol. So the methods roughly agree on the added resistivity, whose largest value is 1.24 times the smallest. The lowest resonance is at 2.9 THz in r²SCAN, 3.0 THz in HSE06 and 2.8 THz in PBEsol.", "structure": {"host": {"cell_in_Å": {"r²SCAN": {"a": 5.947}, "HSE06": {"a": 5.922}, "PBEsol": {"a": 5.932}}, "sites_in_r²SCAN": [["In", "4a", 0.0, 0.0, 0.0], ["P", "4c", 0.25, 0.25, 0.25]], "starting_structure": "a measured one from the Crystallography Open Database"}, "nearby_atoms_in_r²SCAN_in_Å_from_the_empty_site_with_x_along_a_and_y_in_the_plane_of_a_and_b": [["P", 1.3, 1.3, 1.3], ["P", -1.3, -1.3, 1.3], ["P", -1.3, 1.3, -1.3], ["P", 1.3, -1.3, -1.3], ["In", 2.87, 2.87, 0.09], ["In", -2.87, -2.87, 0.09], ["In", -2.87, 0.09, -2.87], ["In", -0.09, 2.87, -2.87], ["In", 2.87, 0.09, 2.87], ["In", -0.09, -2.87, 2.87], ["In", 2.87, -2.87, -0.09], ["In", 0.09, -2.87, -2.87], ["In", 2.87, -0.09, -2.87], ["In", -2.87, 2.87, -0.09], ["In", -2.87, -0.09, 2.87], ["In", 0.09, 2.87, 2.87]]}, "notes": {"on all the methods": ["These values are for this defect alone, spread at random, with no clusters or precipitates. The higher concentrations may be far more than the crystal can dissolve.", "A charged defect comes with free carriers or with other defects that balance its charge, and their own scattering is left out, as is any heat that carriers conduct. For a shallow dopant, the free carriers can scatter more than the dopant does.", "The charge's pull on the ions is included only within the supercell. In 16 tests in r²SCAN, carrying it on to 11 Å by Coulomb's law typically raised the added resistivity by about 10% (from −4 to +21%), so it's probably a little low here, unless other charges screen that pull. The rates at the lowest frequencies typically rose by half, and at most nearly threefold, while some others fell. In 56 more tests it moved the lowest resonance by over 10% in about a tenth, and at most by a factor of two.", "Spin–orbit coupling is left out.", "In r²SCAN, the added resistivity at 1e20 per cm³ changes by 2.7% without the finest mesh of wavevectors, by relaxation times, and by 24% if the second neighbours' own force constants come from the strain alone. So the change in the bonds reaches far, and some of it probably lies beyond the atoms that were moved.", "In the small supercell, one k-point leaves a force of up to 0.13 eV/Å in r²SCAN on the structure that was relaxed with several. So the defect feels its periodic images strongly there, and the other methods' differences from r²SCAN are less sure.", "The pure crystal's own force constants and scattering rates were calculated once beforehand, in 161 core-hours, which the runs below leave out.", "VASP prints its BRMIX warning once in a charged cell's first, rough run, since that starts from neutral atoms' density. That one is harmless."], "on r²SCAN": ["Left free, it lost some of the symmetry of r²SCAN's structure in the small supercell, but gained under 1 meV by that. The single k-point lacks that symmetry too and is the likely cause, so it was relaxed again with the symmetry held, and that is the structure used."], "on PBEsol": ["Left free, it lost some of the symmetry of r²SCAN's structure in the small supercell, but gained only 1 meV by that. The single k-point lacks that symmetry too and is the likely cause, so it was relaxed again with the symmetry held, and that is the structure used."]}, "run_times": ["r²SCAN relaxation in VASP, 5 runs (63 to 215 atoms): 448 to 1,692 s each on 32 vCPUs (AMD EPYC, Intel Xeon).", "r²SCAN relaxation in VASP (63 atoms): 46 s on 16 vCPUs (AMD EPYC).", "r²SCAN force constants in VASP (63 atoms): 387 s on 16 vCPUs (AMD EPYC).", "the change in the force constants, and the supercell's stability, 4 runs: 2 s each on 4 vCPUs (AMD EPYC, Intel Xeon).", "r²SCAN force constants in VASP (215 atoms): 1,409 s on 32 vCPUs (AMD EPYC).", "the change in the force constants, matched between the supercells, 3 runs: 1 s each on 4 vCPUs (Intel Xeon).", "the T-matrix, and the Boltzmann equation in phono3py, 3 runs: 256 to 326 s each on 16 vCPUs (AMD EPYC, Intel Xeon).", "the scattering's phase shifts, for any resonances, 3 runs: 81 to 122 s each on 16 vCPUs (AMD EPYC, Intel Xeon).", "HSE06 relaxation in VASP (63 atoms): 551 s on 16 vCPUs (Intel Xeon).", "HSE06 force constants in VASP (63 atoms): 907 s on 16 vCPUs (AMD EPYC).", "PBEsol relaxation in VASP, 2 runs (63 atoms): 95 to 142 s each on 16 vCPUs (AMD EPYC, Intel Xeon).", "PBEsol force constants in VASP (63 atoms): 177 s on 16 vCPUs (AMD EPYC)."]}